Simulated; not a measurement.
{"formula": "PdSO4", "space_group": "C2/c", "property": "dielectric response", "method": {"name": "r²SCAN perturbation theory, at 0 K", "program": "dft", "known_error": "In our tests against measurements, in r²SCAN, electronic permittivities under 5, in transition metals' compounds, were typically 10% off (4 crystals), and static ones under 20 were 4% off (85, mostly measured at room temperature)."}, "notes": ["In our tests on crystals that have gaps under 1.5 eV and no Pb or Bi, the electronic permittivity was up to 40% off.", "The indices and the reflectance, at normal incidence, hold well below the gap and above the vibrations, and the polarisability is by Clausius and Mossotti's relation. A single permittivity is a mean over directions, and the single index and the reflectance follow from the mean electronic permittivity. The principal indices are listed lowest first, and the birefringence is their spread.", "Tensors have x along a and y in the plane of a and b, and a Born tensor is that of the atom at its site's listed position, with a row for each direction of the field. An element's sites are numbered in the structure's order.", "The listed frequencies are harmonic, at Γ and transverse, with each degenerate set given once. Stability away from Γ wasn't calculated.", "The remaining notes are on the crystal's structure and ground state.", "In our tests on compounds of Rh, Ir, Pd, Pt or Au with oxygen or a halogen, the gap in r²SCAN was typically 30 to 50% narrower than HSE06's, which may itself be too wide."], "caution": "The crystal's structure or ground state is in some doubt; see the notes after the results.", "structure": {"cell": {"a": 7.476, "b": 6.01, "c": 7.693, "beta": 99.64}, "sites": [["Pd", "4c", 0.25, 0.25, 0], ["S", "4e", 0, 0.078, 0.25], ["O", "8f", 0.0135, 0.2176, 0.0933], ["O", "8f", 0.1681, 0.0578, 0.7856]], "relaxed_in": "r²SCAN", "starting_structure": "a calculated one from the Materials Project"}, "values": {"static_permittivity": 5.58, "electronic_permittivity": 3.86, "ionic_permittivity": 1.72, "refractive_index": 1.96, "principal_refractive_indices": [1.888, 1.901, 2.097], "birefringence": 0.209, "reflectance_below_the_gap": 0.106, "electronic_polarisability_Å3_per_formula_unit": 9.93, "static_permittivity_tensor": [[5.55, 0, -0.52], [0, 5.13, 0], [-0.52, 0, 6.06]], "electronic_permittivity_tensor": [[3.79, 0, -0.37], [0, 3.61, 0], [-0.37, 0, 4.17]], "born_charges_e": [{"site": "Pd", "mean": 1.99, "tensor": [[2.27, 0.77, -0.18], [1.18, 1.5, 0.54], [-0.39, 0.67, 2.19]]}, {"site": "S", "mean": 4.37, "tensor": [[4.29, 0, -2.26], [0, 4.28, 0], [1.93, 0, 4.54]]}, {"site": "O1", "mean": -1.64, "tensor": [[-1.68, -0.55, 1.3], [-0.4, -1.31, 0.93], [0.37, 0.79, -1.92]]}, {"site": "O2", "mean": -1.54, "tensor": [[-1.6, -0.74, -0.08], [-1.01, -1.58, -0.58], [-1.14, -0.85, -1.44]]}], "infrared_active_frequencies_cm-1": [115, 119, 164, 184, 219, 261, 341, 372, 382, 413, 550, 623, 626, 688, 969, 1016, 1025, 1049], "permittivity_that_each_adds": [0.08, 0.01, 0.01, 0.11, 0.02, 0.21, 0.12, 0.19, 0.0, 0.0, 0.04, 0.06, 0.0, 0.08, 0.0, 0.24, 0.32, 0.24], "other_optical_frequencies_cm-1": [103, 142, 174, 265, 298, 354, 369, 528, 595, 625, 662, 973, 1025, 1077, 1140], "highest_polar_longitudinal_frequency_cm-1": 1154}, "ground_state": {"method": "r²SCAN", "program": "dft", "energy_above_hull_meV_per_atom": 9, "magnetic_order": "none"}, "notes_on_the_results": {"notes": ["Of the 1.72 that the ions add to the mean permittivity, 0.32 comes from the vibration at 1025 cm⁻¹ (kinetic energy 58% O and 42% S), 0.24 from that at 1016 cm⁻¹ (59% O and 41% S) and 0.24 from that at 1049 cm⁻¹ (59% O and 41% S). The lowest vibration that adds 0.1 or more is at 184 cm⁻¹ (80% O and 16% Pd), and adds 0.11. The polar vibrations' mean frequency, weighted by what each adds and taken over inverse squares, is 390 cm⁻¹. That leaves out those under 164 cm⁻¹, which together add only 0.08.", "The lowest optical vibration's kinetic energy is 85% O and 15% S, and the highest one's 57% O and 43% S.", "The structure's symmetry forbids piezoelectricity.", "The remaining notes are on the crystal's structure and ground state.", "The crystal lies 9 meV per atom above another structure of this formula, one from OQMD in space group P4_2/m."]}, "run_times": {"this_property": ["r²SCAN DFPT Γ-point phonons, permittivity and Born charges with their ground state (12 atoms, 147 k-points, 256-point k-mesh for the field's response in a reduced basis): 4.5 min on 16 vCPUs (AMD EPYC)."]}}